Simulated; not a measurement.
{"formula": "TlPd3O4", "space_group": "Fm-3m", "property": "quasiparticle band gap", "method": {"name": "G₀W₀ from r²SCAN with the DFT code's correction for the incomplete basis, without phonons or spin–orbit coupling, but for the values that name the coupling", "program": "The DFT code, with the basis correction from", "known_error": "In our tests on 13 compounds of Ru, Pd, Os, Ir or Pt, G₀W₀ from r²SCAN with the basis correction and the self-energy's diagonal alone missed 8 measured band gaps by 0.1 eV on average (by 13% in the median) and by 0.3 at worst, and was too wide in 5 and too narrow in 3. It lay from 0.12 eV below to 0.54 eV above the 5 measured optical gaps, which excitons can lower, and differed from them by 10% in the median. Spin–orbit coupling was included in those tests. No compound in those tests contains O, or has a measured gap over 2 eV, so the error may be larger here. In our tests on nine simple compounds of Tl, Pb or Bi, with an extrapolated basis, G₀W₀ from r²SCAN was 0.3 eV too wide on average with spin–orbit coupling."}, "notes": ["For the gap with spin–orbit coupling, each band edge is moved as the coupling moves it in r²SCAN.", "Coordinates of k are in the reciprocal axes of the conventional cell."], "structure": {"cell": {"a": 9.621}, "sites": [["Tl", "4a", 0, 0, 0], ["Tl", "4b", 0.5, 0.5, 0.5], ["Pd", "24d", 0, 0.25, 0.25], ["O", "32f", 0.1418, 0.1418, 0.1418]], "relaxed_in": "r²SCAN", "starting_structure": "a calculated one from the Materials Project"}, "values": {"band_gap_eV": 2.16, "gap_type": "indirect", "valence_top_at": "Γ", "conduction_bottom_at": "L", "least_direct_gap_eV": 2.29, "least_direct_gap_at": "near k = (0.34, 0.03, 0.03)", "numerical_error_eV": 0.25, "quasiparticle_weight_at_valence_top": 0.71, "quasiparticle_weight_at_conduction_bottom": 0.72, "gap_between_the_same_states_in_r²SCAN_eV": 1.41, "gap_between_the_same_states_with_bare_exchange_eV": 10.1, "band_gap_with_spin_orbit_eV": 1.78, "gap_type_with_spin_orbit": "direct", "conduction_bottom_with_spin_orbit_at": "Γ", "least_direct_gap_with_spin_orbit_eV": 1.78}, "ground_state": {"method": "r²SCAN", "program": "dft", "energy_above_hull_meV_per_atom": 0, "band_gap_eV": 1.41, "band_gap_with_spin_orbit_eV": 1.2, "magnetic_order": "none"}, "notes_on_the_results": {"notes": ["On 64 k-points, with the screening and the empty bands cut off at 100 eV, G₀W₀'s gap is an unconverged 2.15 eV between the final edge states. Extrapolating the mesh, from 27 and 64 points, changes that by 0.00 eV. The DFT code's own correction for the incomplete basis, taken from two further runs on that finer mesh, one without it and one with it and with the program's own choice of bands and screening cutoff, changes it by 0.00 eV. The numerical error is about ±0.25 eV, mostly from the basis. The basis's share of that error isn't measured for this crystal, but is taken as 40% of the correction, and at least 0.25 eV.", "The compact d levels of Pd converge very slowly with the basis in GW, so where they form a band edge, the gap rests on the DFT code's correction for that basis, and may be off by a few tenths of an eV. Its accuracy isn't established for Pd, where the error may be larger.", "As is usual, this G₀W₀ takes only the self-energy's diagonal, and linearises the quasiparticle equation. The weights Z are from the runs without the basis correction.", "The DFT code gives the quasiparticle levels and their correction for the basis, and our own scripts extrapolate them in k-points and interpolate them onto a denser mesh of k-points."]}, "run_times": {"this_property": ["G₀W₀@r²SCAN quasiparticle energies with their ground state (16 atoms, 3×3×3 k-mesh, 597 bands, 100 eV screening cutoff): 29 s on 4 vCPUs (Intel Xeon).", "G₀W₀@r²SCAN quasiparticle energies with their ground state (16 atoms, 4×4×4 k-mesh, 597 bands, 100 eV screening cutoff): 17 s on 16 vCPUs (AMD EPYC).", "r²SCAN single point with band energies, 2 runs (16 atoms, 4×4×4 k-mesh): 7 s (bands at 1 k-point) and 9 s (bands at 7 k-points) on 4 vCPUs (AMD EPYC).", "G₀W₀@r²SCAN quasiparticle energies without the basis correction, with their ground state (16 atoms, 4×4×4 k-mesh, 597 bands, 100 eV screening cutoff): 79 s on 4 vCPUs (Intel Xeon).", "G₀W₀@r²SCAN quasiparticle energies with the basis correction, with their ground state (16 atoms, 4×4×4 k-mesh, 410 bands, 100 eV screening cutoff): 2.0 min on 4 vCPUs (Intel Xeon).", "r²SCAN+SOC single point with band energies (16 atoms, 4×4×4 k-mesh, with a search for the band edges over many further k-points): 11 s on 16 vCPUs (AMD EPYC).", "Together these used 24 vCPU-minutes."]}}